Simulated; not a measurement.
{"formula": "Pt5Au", "space_group": "P4/mmm", "property": "Bader charges", "method": {"name": "r²SCAN, with Bader's analysis of the density", "program": "our DFT code", "known_error": "In our tests on over 100 crystals, our DFT code's and VASP's mean charges of an element differed by 0.01 e in the median, and by about 0.3 e at most, in perchlorates, where our DFT code's match a calculation with all the electrons."}, "notes": ["Sites are numbered by element in the order of the structure's list, and are given only where an element's atoms differ by 0.05 e or more.", "A Bader charge is not an oxidation state: in a salt it's usually smaller, and in an alloy it also counts how the atoms share the space.", "Our own script averages the atoms' charges, and gives any maximum of the density on a bond between two like atoms of a non-metal or metalloid to those atoms.", "Electrons between the atoms, as in an electride, count as an atom's unless the density has a maximum there.", "The values leave out spin–orbit coupling."], "caution": "The crystal's structure or ground state is in some doubt; see the notes after the results.", "values": {"mean_charges_e": {"Pt": -0.01, "Au": 0.03}, "charges_of_unlike_sites_e": {"Pt1": 0.01, "Pt2": -0.04, "Pt3": 0.02}, "mean_basin_volumes_Å3": {"Pt": 15.6, "Au": 16.2}}, "structure": {"cell": {"a": 2.802, "c": 11.965}, "sites": [["Pt", "1a", 0, 0, 0], ["Pt", "2g", 0, 0, 0.3255], ["Pt", "2h", 0.5, 0.5, 0.1625], ["Au", "1d", 0.5, 0.5, 0.5]], "relaxed_in": "r²SCAN", "starting_structure": "a calculated one from the Alexandria database"}, "ground_state": {"method": "r²SCAN", "program": "our DFT code", "energy_above_hull_meV_per_atom": 26, "magnetic_order": "ferromagnetic", "kind_of_order_is_decided_in_this_method": false}, "notes_on_the_results": {"notes": ["The remaining notes are on the crystal's structure and ground state.", "The magnetic order is undecided, since the lowest states are too close to rank with confidence. DFT often gives a metal weak moments that the real one lacks, so this one's may not be real.", "The ground state leaves out spin–orbit coupling, which is strong on Pt, and can change or remove the moments, and with them the order and any gap."]}, "run_times": {"this_property": ["Our DFT code, r²SCAN single point with Bader charges (6 atoms, 972 k-points, spin-polarised): 59 s on 4 vCPUs (AMD EPYC)."]}}